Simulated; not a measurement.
{"formula": "Na4BiIn3O8", "space_group": "R-3m", "property": "band gap", "method": {"name": "HSE06, without phonons or spin–orbit coupling, but for the values that name the coupling", "program": "dft", "known_error": "In our tests on 31 oxides and halides of Zn, Cd, Ga, In, Ge, Sn or Sb, HSE06's gap was nearly always narrower than the measured one, by 0.55 eV on average."}, "notes": ["Whether the gap is direct is left open, since the calculated cell is nearly 4 copies of a smaller one, whose bands it folds together.", "The change that spin–orbit coupling makes to the gap is from HSE06 made self-consistent with it."], "values": {"band_gap_eV": 2.46, "gap_type": null, "least_direct_gap_eV": null, "band_gap_with_spin_orbit_eV": 2.44}, "structure": {"cell": {"a": 6.634, "c": 16.439}, "sites": [["Na", "3a", 0, 0, 0], ["Na", "9e", 0.5, 0, 0], ["Bi", "3b", 0, 0, 0.5], ["In", "9d", 0.5, 0, 0.5], ["O", "6c", 0, 0, 0.2378], ["O", "18h", 0.1577, 0.8423, 0.0939]], "relaxed_in": "r²SCAN", "starting_structure": "a calculated one from the Alexandria database"}, "ground_state": {"method": "r²SCAN", "program": "dft", "energy_above_hull_meV_per_atom": 49, "band_gap_eV": 1.78, "band_gap_with_spin_orbit_eV": 1.77, "magnetic_order": "none"}, "run_times": {"this_property": ["HSE06 single point with band energies, 2 runs (16 atoms): 6 s (16 k-points, bands at 2 k-points) and 47 s (50 k-points, bands at 4 k-points) on 16 vCPUs.", "HSE06+SOC single point with band energies (16 atoms, 16 k-points, bands at 2 k-points): 46 s on 16 vCPUs (AMD EPYC).", "Together these used 26 vCPU-minutes."]}}